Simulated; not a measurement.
{"formula": "Ba2MgWO6", "space_group": "Fm-3m", "property": "point defect", "of": {"defect": "La on Ba's site"}, "method": {"name": "r²SCAN supercell at one k-point, searched from several starting structures in PBEsol, relaxed in VASP, given its energies by single points in our DFT code, corrected for its size, and set against HSE06's band edges", "program": "VASP 6.6.1 for the supercells' structures, with our DFT code for their energies, our DFT code for the band edges and the permittivity, and pydefect 0.10.1 for the correction", "known_error": "Twenty donors' levels were 0.15 eV from measured ones on average, but the seven deeper than 0.1 eV were 0.4 off and the worst 1.4; formation energies were 0.5 eV off for Schottky and Frenkel pairs, nearly all in halides, and a like calculation of neutral oxygen vacancies was 0.8 eV off. All those tests but the oxygen vacancies' had VASP's energies for the supercells, and not our DFT code's. The cells weren't relaxed again in our DFT code, which would usually change the energies only slightly. A capture's relaxation and emission peak are more sensitive to that."}, "notes": ["Charges from +1 to −1 were calculated, in a supercell of 60 atoms whose images lie 9.9 Å apart. There, at one mean-value k-point, away from Γ, VASP relaxed nine defect structures with PBEsol, and then, with r²SCAN, the best at each charge that the defect held. A relaxation stops, often at its first step in the second functional, once it is predicted to gain under 4 meV more in the first or 8 meV in the second, and that gain is counted. One that runs out of steps may have up to 50 meV left. The size correction (after Kumagai and Oba) uses a static permittivity of 21.", "Only the nearest neighbours are listed, so longer bonds may be left out. In such a compound of W, HSE06's gap may be too wide as well as too narrow, and the levels' depths err with it. The edges' error also passes into the formation energies of charged states, and of those with a shallow or localised carrier.", "The remaining notes are on the crystal's structure and ground state.", "In a wide-gap oxide of Ti, V, Nb, Ta, Mo or W, the gap in r²SCAN is typically 0 to 15% below the measured edge of absorption, by our tests."], "caution": "Some of these results are doubtful; see the notes after them.", "structure": {"cell": {"a": 8.113}, "sites": [["Ba", "8c", 0.25, 0.25, 0.25], ["Mg", "4a", 0, 0, 0], ["W", "4b", 0.5, 0.5, 0.5], ["O", "24e", 0.262, 0, 0]], "relaxed_in": "r²SCAN", "starting_structure": "a measured one from the Crystallography Open Database"}, "values": {"host_band_gap_eV": 4.32, "stable_charges": [1, 0], "further_charges_may_be_stable": true, "transition_levels": [{"charges": "+1/0", "above_valence_band_eV": 3.66, "below_conduction_band_eV": 0.66, "kind": "electron localised at the defect"}], "formation_energy_with_fermi_level_at_valence_band_top_eV": {"+1": -3.28, "0": 0.38}, "formation_energy_with_fermi_level_in_mid_gap_eV": -1.12, "growth_for_these_energies": {"favours_the_defect": "most", "chemical_potentials_from_elements_at_0_K_eV": {"La": -3.82, "Ba": -2.98}, "in_equilibrium_with": ["elemental W", "solid MgO from the Materials Project", "solid La₂WO₆ from the Materials Project", "solid BaLa₂WO₇ from the Materials Project"]}, "unpaired_electrons": {"+1": 0, "0": 1}, "capture_of_a_carrier": {"charge_before": 0, "captures": "hole", "zero_phonon_line_eV": 3.66, "relaxation_energy_eV": 0.93, "mean_phonon_energy_meV": 75, "huang_rhys_factor": 12.4, "classical_barrier_to_nonradiative_capture_eV": 2.01, "emission_peak_if_radiative_eV": 2.73, "emission_width_at_300_K_eV": 0.66}}, "ground_state": {"method": "r²SCAN", "program": "our DFT code", "energy_above_hull_meV_per_atom": 0, "magnetic_order": "none"}, "notes_on_the_results": {"notes": ["Aligned by the mean electrostatic potential, HSE06's valence-band top lies 0.75 eV below r²SCAN's, and its conduction-band bottom 0.36 eV above r²SCAN's, whose gap is 3.21 eV with the supercell's settings. These values leave out spin–orbit coupling, which narrows the ground state's gap by 0.03 eV. Unless it is said below, a deep level stays put while those edges move, so its depth changes by that edge's shift.", "The formation energies and levels are from single points in our DFT code with r²SCAN, at the same k-point, on the structures that VASP relaxed: the perfect cell's and the defect's at charges of +1 and 0, and also as the trapped electron distorts it. The elements' energies are our DFT code's too, as the chemical potentials are. The structures, the spins, the orbitals that decide which states count and the relaxation that follows a capture are VASP's. So are r²SCAN's own gap and band edges above, and the energy by which the perfect crystal traps a carrier, which therefore compares only roughly with the energies here.", "At the level (+1/0) the electron is localised on a single W (one with 6 O neighbours). Its energy is taken from the orbital that it fills, in the distorted cell with that orbital empty, since r²SCAN would spread it out, and moves with the conduction-band bottom from r²SCAN to HSE06. It isn't known whether the defect can turn negative, since no starting structure put a second electron into the first one's distortion.", "At a charge of +1, it has 12 O at 2.74 to 2.81 Å, where Ba had 12 O at 2.87 Å. At a charge of 0 the defect has the localised electron. 70% of its orbital is on one W, with 13% in all on two O nearby. The W's 6 bonds to O, of 1.94 Å, change by between −0.01 and +0.08 Å. Farther out, one La at 3.48 Å moves most, by 0.18 Å inwards.", "At a charge of 0 the defect can capture a hole from the valence-band top, which frees 3.66 eV. The atoms then move, by 2.6 amu^½ Å in mass-weighted distance, and give 0.93 eV to phonons, so the emission peaks at 2.73 eV. Of that relaxation, 0.39 eV is the correction for the cell's size, mostly for the ions' polarisation beyond it. The motion and its forces are only those within the cell. By the forces that set off that motion, the phonons' mean energy is 75 meV, and so the Huang–Rhys factor is 12. That makes the band 0.62 eV wide at half its height in the cold, and 0.66 eV at 300 K. The two states' parabolas cross 2.0 eV up, which is the classical barrier to capture without light. Any error in HSE06's gap passes into these energies. Stiff modes rule the phonons' mean energy, so the Huang–Rhys factor is a lower bound. The hole is taken from its band's edge, though by this method it first traps itself in this crystal, by 0.46 eV, which would lower the zero-phonon line by as much. In our tests in GaN, this method's emission peaks were 0.15 to 0.9 eV too low.", "Where La has a partly filled d or f shell, its levels are less sure, since r²SCAN misplaces such a shell. At a charge of −1 the extra electrons spread widely from each of the search's usual starting structures that settled in PBEsol, whose conduction band lies too low. So three distorted starting structures were relaxed again at a k-point where that band lies 0.07 eV higher. None gave a settled structure with those electrons localised in the gap. A DX centre isn't ruled out.", "By this method an electron also traps itself in the perfect crystal, by 0.35 eV, so no more than the rest of its depth binds it to the defect.", "O₂ is taken as no richer than at 1000 K and 1 bar, and all else is at 0 K. With the Fermi level less than 3.28 eV above the valence-band top its energy is below zero, so it would form until it had pushed the Fermi level back."]}, "run_times": {"this_property": ["Our DFT code, HSE06 single point (10 atoms, 4×4×4 k-mesh): 11 s on 16 vCPUs (AMD EPYC).", "Our DFT code, r²SCAN single point with band energies, 2 runs (10 atoms, 5×5×5 k-mesh): 5 s (bands at 16 k-points) and 7 s (bands at 4 k-points) on 4 vCPUs (Intel Xeon).", "Our DFT code, r²SCAN DFPT Γ-point phonons, permittivity and Born charges with their ground state (10 atoms, 4×4×4 k-mesh, further k-points of its own for the field's response): 27 s on 4 vCPUs (AMD EPYC).", "pydefect, finite-size charge corrections, 13 runs: 2 to 3 s each on 4 vCPUs (AMD EPYC), summing to 35 s.", "Our DFT code, r²SCAN single point, 4 runs (60 atoms, 1 k-point): from 15 s to 69 s (spin-polarised) on 4 vCPUs (Intel Xeon), summing to 2.8 min.", "Its runs, timed or not, include those on the perfect crystal, and any on an element, but not those behind its hull of competing phases."]}}